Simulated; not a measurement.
{"formula": "ScZnSi", "space_group": "P6_3/mmc", "property": "relaxed structure and formation energy", "method": {"name": "r²SCAN", "program": "dft", "known_error": "On alloys and other crystals with few anions or none in our tests, it missed measured formation enthalpies by 0.05 eV per atom and volumes by 1.5% on average. Its competing phases and elements may have used any of our builds. Put on one zero, their energies agreed within 0.13 meV per atom in nine of ten, but about one magnetic run in fifty ended in another state."}, "notes": ["The hull is built from a list of measured and predicted phases of these elements, in the same method. Most of those were relaxed by a learned potential and then loosely by DFT, which in a few left the potential's cell as it was.", "In our tests the cohesive energies of 22 transition metals missed by 0.4 eV per atom on average, and a compound carries its elements' errors in proportion.", "The states at the Fermi level are averaged over about 0.1 eV.", "The formation energy is relative to hcp Sc (ferromagnetic in r²SCAN, unlike the real metal; the moments lower that metal by about 40 meV per Sc atom), hcp Zn and diamond Si."], "values": {"formation_energy_eV_per_atom": -0.57, "energy_above_hull_meV_per_atom": 29, "cohesive_energy_eV_per_atom": 3.96, "band_gap_eV": 0.0, "states_at_fermi_level_per_eV_per_atom": 0.37, "unenhanced_sommerfeld_coefficient_mJ_per_K2_per_mol_of_atoms": 0.88, "density_g_per_cm3": 4.64, "volume_Å3_per_atom": 16.5, "magnetic_order": "none", "dimensions_of_bonding": 3, "is_polar": false, "nearest_neighbours_Å": {"Zn–Si": 2.38, "Sc–Zn": 2.91}, "neighbours": {"Sc": "6 Zn at 2.91 Å, 6 Si at 2.91 Å and 2 Sc at 3.37 Å", "Zn": "3 Si at 2.38 Å and 6 Sc at 2.91 Å", "Si": "3 Zn at 2.38 Å and 6 Sc at 2.91 Å"}, "lowest_mixture_of_other_formulas": [{"formula": "Sc3Zn4Si2", "space_group": "P-62m", "share_of_atoms": 0.75, "formation_energy_eV_per_atom": -0.606, "structure_is_by_analogy": true}, {"formula": "ScSi", "space_group": "Cmcm", "share_of_atoms": 0.167, "formation_energy_eV_per_atom": -0.87, "structure_is_from": "the Materials Project"}, {"formula": "Si", "share_of_atoms": 0.083}], "energy_above_that_mixture_meV_per_atom": 29}, "structure": {"cell": {"a": 4.12, "c": 6.734}, "sites": [["Sc", "2a", 0, 0, 0], ["Zn", "2c", "1/3", "2/3", 0.25], ["Si", "2d", "1/3", "2/3", 0.75]], "relaxed_in": "r²SCAN", "before_relaxation": {"source": "a calculated one from the Alexandria database", "space_group": "P6_3/mmc", "cell": {"a": 4.194, "c": 6.536}, "sites": [["Sc", "2a", 0, 0, 0], ["Zn", "2c", "1/3", "2/3", 0.25], ["Si", "2d", "1/3", "2/3", 0.75]]}}, "notes_on_the_results": {"notes": ["DFT reaches this structure both by itself and after a learned potential has taken the relaxation's first steps. No distortion of lower symmetry was looked for, except any that an order of spins or orbitals brings, so the crystal may be unstable against one.", "Another structure of this formula, one from Alexandria in space group Pnma, lies 17 meV per atom below the crystal. That structure has a formation energy of −0.587 eV per atom and 16.5 Å³ per atom, and is listed with 12 atoms in its primitive cell. On its own mesh of k-points, that structure's gap is zero in r²SCAN.", "No lower state came from starting with parallel spins."]}, "run_times": {"relaxation_and_ground_state": ["The learned potential PET-MAD, first guess at the structure, which DFT may not use (6 atoms): 13 s on 4 vCPUs (AMD EPYC).", "r²SCAN single point, 6 runs (6 atoms): from 6 s (486 k-points, light settings) to 10 s (1,152 k-points) on 4 vCPUs (Intel Xeon), summing to 52 s.", "r²SCAN relaxation, 2 runs (6 atoms): 6 s (196 k-points, 4 steps) and 11 s (486 k-points, 7 steps) on 4 vCPUs (Intel Xeon).", "r²SCAN relaxation (6 atoms, 1,152 k-points, 5 steps): 4 s on 16 vCPUs (AMD EPYC).", "r²SCAN single point with band energies (6 atoms, 600 k-points, bands at 188 k-points): 14 s on 4 vCPUs (Intel Xeon).", "Together these used 7.5 vCPU-minutes."]}}